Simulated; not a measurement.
{"material": "amorphous SiO₂/largely crystalline HfO₂ with an oxide layer of 75% Ge and 25% Ta", "family": "dipole layers between amorphous silica and largely crystalline hafnia", "design": {"dopant": "Ta", "codopant": "Ge", "share": 75}, "added_cations_1e14_per_cm2": {"Ge": 5.44, "Ta": 1.81}, "method": "Learned potentials made this structure. NEP89 quenched the two films, and PET-MAD relaxed them, and then, with every mass set to 25 u, melted the middle of the stack at 5000 K, held it at 3200 K for 4.5 ps, cooled it to 1400 K in 9 ps and then to 100 K, and relaxed it. r²SCAN at 500 eV (PAW, Γ point, dipole correction) then relaxed it for up to 12 steps, towards 0.12 eV/Å. Atoms tagged 0 stayed where the potentials put them, and those tagged 2 moved as one body. The undoped stacks' and crystalline oxides' values were calculated beforehand in the DFT code, with the same PAW files. A threshold shift is the vacuum step of a blank, which is the same stack with a layer of HfO₂, less this stack's.", "check_against_measurements": "This method missed its check: for six elements, differences between mean shifts were 0.32 V off, where 0.25 was allowed and predicting no change gives 0.44. That supports a large change's direction, and not its size. The other quantities are unchecked. No measured shift was compared for Ge.", "limits": "There is no silicon channel, gate metal or fixed charge, and the layer was put at the interface by hand. The potentials have no explicit long-range electrostatics. PET-MAD's energies favour large dipoles more than r²SCAN's do, so it probably exaggerates differences between layers. The slab's free faces can set its gap. The melt's height is fixed by an assumed volume for each oxide, which the added thickness mostly repeats.", "note": "This is one small glass. Its step scatters from glass to glass by 0.6 to 1.2 V, depending on the layer, so only the mean of many is a prediction. A state's shares are as the DFT code divides it among the atoms, and another division would give other shares.", "zero_of_the_shifts": "The blank only adds HfO₂ to HfO₂, which should shift nothing, yet its vacuum step lies 0.26 ± 0.05 V from that of the stack with no layer, for an unknown cause. So the zero of these shifts is unsure by about that much, and those from the blank were mostly more negative than the measured ones. This layer's mean shift is negative from the blank and positive from the stack with no layer, so the calculation doesn't show which way it moves a threshold.", "threshold_shift_of_all_cells_V": {"mean": -0.209, "standard_error": 0.072, "cells": 126, "mean_from_the_stack_with_no_layer": 0.06}, "r2SCAN": {"vacuum_step_hafnia_less_silica_eV": -1.529, "slab_gap_eV": 4.111, "highest_filled_state_shares": {"Si": 0.0, "O": 0.94, "Hf": 0.04, "Ta": 0.01, "Ge": 0.0}, "lowest_empty_state_shares": {"Si": 0.02, "O": 0.47, "Hf": 0.11, "Ta": 0.28, "Ge": 0.12}, "threshold_shift_V": 0.281, "largest_force_left_eV_per_angstrom": 0.083, "dopants": {"Ge": {"effective_coordination_number": 3.98, "oxygen_bond_angstrom": 1.751, "share_of_its_oxygens_on_Si": 0.26, "share_of_its_oxygens_on_Hf": 0.37}, "Ta": {"effective_coordination_number": 6.13, "oxygen_bond_angstrom": 2.005, "share_of_its_oxygens_on_Si": 0.08, "share_of_its_oxygens_on_Hf": 0.77}}, "Si_O_Si_bridges": 45, "oxygens_on_one_Si": 6, "O_O_bonds": 0}, "structure_from_the_learned_potentials": {"cell_angstrom": [10.5, 10.5, 29.0], "elements": "Si O O O O O O Si O Si O O Si O Si Si O O O O O O O Si O Si Si Si O Si O O Si O Si O O O Si Si O O O O O O Si Si O O O O O O Si Si O O O O O Si Si O O O O Si O Si O Si Hf O O Hf O O Hf Hf Hf O O Hf O O Hf O O O O O O Hf Hf O O Hf O O O O O O O O Hf O O Hf O O Hf Hf O O Hf O O O O O O Hf O Hf O O O Hf O O O Hf Hf Hf Hf O O O O O Hf Hf O O O Ta O O Ta Ge O O O O O Ge Ge O Ge Ge O O O O O Ge O", "tags": "1110101010101110100110010101011000111110100101100001110011010011010000012111122211122211212122121112111211122212212212112221211112122121212122221111111111111111111111111", "positions_angstrom": [[7.994, 3.03, 11.158], [2.658, 0.906, 11.689], [2.329, 5.715, 12.618], [4.388, 4.452, 6.005], [2.456, 6.813, 10.276], [7.135, 4.186, 5.938], [3.544, 3.544, 11.685], [8.097, 5.47, 6.314], [9.551, 3.348, 11.223], [2.338, 1.19, 5.749], [6.238, 1.072, 9.714], [5.652, 2.505, 7.382], [5.369, 8.218, 9.452], [5.661, 7.399, 10.892], [1.484, 5.959, 11.249], [0.326, 8.301, 8.374], [8.291, 7.966, 11.662], [5.387, 7.601, 7.983], [7.51, 8.94, 6.916], [6.354, 9.829, 11.961], [4.858, 5.13, 13.391], [2.685, 3.723, 7.717], [7.8, 0.941, 7.507], [0.622, 3.138, 10.962], [9.202, 10.196, 5.361], [6.382, 0.794, 11.288], [0.176, 9.542, 5.692], [3.409, 4.547, 12.958], [9.549, 5.746, 5.613], [3.7, 2.016, 11.145], [8.011, 5.907, 10.196], [5.148, 8.707, 5.721], [6.307, 1.23, 8.154], [0.181, 9.492, 7.306], [1.282, 3.134, 14.076], [2.228, 8.782, 11.881], [9.564, 7.954, 9.34], [3.975, 8.974, 9.76], [7.434, 4.899, 9.032], [5.132, 10.328, 5.977], [7.52, 3.459, 16.404], [1.743, 5.409, 5.777], [5.978, 4.854, 8.219], [1.253, 4.55, 10.536], [0.517, 6.892, 7.584], [3.527, 2.031, 9.515], [2.57, 8.428, 10.338], [0.481, 6.482, 6.01], [0.49, 7.967, 5.224], [2.345, 2.781, 5.292], [3.814, 0.568, 5.432], [6.8, 9.016, 9.616], [1.464, 8.948, 9.306], [1.079, 2.698, 12.499], [2.765, 4.144, 6.147], [6.256, 7.944, 6.652], [7.566, 3.396, 9.628], [2.79, 3.714, 14.219], [8.501, 5.274, 7.889], [5.101, 1.587, 11.832], [6.557, 0.323, 5.314], [7.849, 10.387, 6.245], [6.863, 8.508, 11.19], [4.691, 2.509, 17.977], [1.267, 0.123, 5.12], [1.011, 2.308, 9.587], [5.297, 0.058, 7.603], [2.272, 2.344, 8.463], [1.971, 1.234, 7.333], [5.749, 4.013, 6.828], [7.004, 6.656, 6.034], [9.134, 7.042, 10.609], [9.985, 2.3, 23.445], [7.148, 4.157, 20.162], [0.164, 4.277, 14.3], [3.252, 4.059, 18.641], [9.458, 6.364, 18.84], [3.587, 4.049, 23.872], [2.145, 7.548, 22.35], [4.736, 5.797, 23.438], [0.627, 2.278, 19.694], [5.774, 2.758, 14.618], [7.024, 7.393, 20.223], [9.983, 5.799, 23.454], [5.985, 5.798, 21.853], [6.027, 0.547, 23.819], [6.094, 2.05, 16.447], [0.256, 0.025, 12.98], [8.835, 7.55, 23.88], [7.013, 9.503, 18.671], [8.839, 0.556, 23.88], [2.096, 2.399, 18.193], [8.836, 4.048, 23.875], [4.734, 9.295, 23.444], [0.732, 9.495, 19.625], [0.735, 9.293, 21.868], [4.367, 7.103, 20.12], [8.4, 4.184, 18.26], [10.11, 10.348, 15.746], [0.778, 4.051, 23.818], [1.911, 4.021, 20.222], [7.681, 4.987, 14.283], [6.955, 3.87, 12.053], [3.263, 9.296, 22.056], [9.653, 4.64, 16.73], [4.815, 0.58, 19.762], [3.362, 0.691, 18.344], [8.514, 2.3, 22.056], [0.779, 0.549, 23.818], [7.4, 7.55, 22.346], [7.811, 1.482, 11.622], [3.587, 7.547, 23.87], [9.986, 9.299, 23.455], [0.601, 5.773, 19.691], [8.513, 9.302, 22.069], [3.259, 5.798, 22.055], [8.404, 0.44, 18.706], [0.742, 2.298, 21.862], [7.305, 2.245, 18.359], [3.525, 9.164, 18.794], [0.733, 5.802, 21.866], [3.266, 2.296, 22.061], [6.028, 4.054, 23.818], [5.915, 2.342, 19.829], [3.588, 0.546, 23.874], [5.398, 8.997, 19.789], [5.61, 9.183, 14.771], [7.269, 0.427, 16.437], [9.969, 0.627, 20.039], [7.401, 0.55, 22.352], [5.626, 7.631, 18.155], [8.512, 5.801, 22.065], [6.027, 7.544, 23.814], [7.931, 7.669, 18.208], [7.398, 4.051, 22.346], [3.605, 7.266, 17.977], [4.734, 2.298, 23.451], [1.198, 1.993, 15.274], [5.988, 2.304, 21.868], [7.873, 8.11, 16.276], [0.777, 7.55, 23.828], [5.988, 9.294, 21.861], [2.149, 4.047, 22.346], [2.15, 0.546, 22.347], [1.49, 10.404, 17.675], [7.119, 5.695, 18.172], [4.317, 0.404, 16.526], [8.978, 3.928, 15.147], [4.657, 4.096, 20.084], [2.827, 10.129, 14.307], [5.78, 5.817, 19.654], [1.985, 10.246, 12.789], [2.072, 5.747, 18.249], [7.322, 0.829, 20.343], [4.577, 5.422, 17.982], [8.136, 9.907, 13.971], [9.968, 1.807, 17.768], [0.563, 1.01, 16.622], [6.265, 4.127, 13.625], [9.534, 9.104, 18.599], [9.535, 0.413, 14.183], [7.227, 9.451, 15.408], [10.48, 6.581, 11.399], [3.389, 8.089, 16.198], [2.024, 0.595, 20.169], [9.029, 2.112, 14.429], [1.409, 7.632, 20.076], [4.025, 9.512, 15.427], [9.944, 3.893, 19.586]]}, "structure_after_r2SCAN": {"cell_angstrom": [10.5, 10.5, 29.0], "elements": "Si O O O O O O Si O Si O O Si O Si Si O O O O O O O Si O Si Si Si O Si O O Si O Si O O O Si Si O O O O O O Si Si O O O O O O Si Si O O O O O Si Si O O O O Si O Si O Si Hf O O Hf O O Hf Hf Hf O O Hf O O Hf O O O O O O Hf Hf O O Hf O O O O O O O O Hf O O Hf O O Hf Hf O O Hf O O O O O O Hf O Hf O O O Hf O O O Hf Hf Hf Hf O O O O O Hf Hf O O O Ta O O Ta Ge O O O O O Ge Ge O Ge Ge O O O O O Ge O", "tags": "1110101010101110100110010101011000111110100101100001110011010011010000012111122211122211212122121112111211122212212212112221211112122121212122221111111111111111111111111", "positions_angstrom": [[8.023, 3.072, 11.11], [2.645, 1.05, 11.566], [2.341, 5.808, 12.525], [4.388, 4.452, 6.005], [2.438, 6.913, 10.238], [7.135, 4.186, 5.938], [3.632, 3.673, 11.576], [8.097, 5.47, 6.314], [9.576, 3.396, 11.195], [2.338, 1.19, 5.749], [6.225, 1.103, 9.717], [5.652, 2.505, 7.382], [5.344, 8.268, 9.429], [5.621, 7.463, 10.876], [1.469, 6.03, 11.178], [0.326, 8.301, 8.374], [8.256, 7.993, 11.634], [5.387, 7.601, 7.983], [7.51, 8.94, 6.916], [6.344, 9.88, 11.934], [4.918, 5.371, 13.206], [2.685, 3.723, 7.717], [7.8, 0.941, 7.507], [0.646, 3.222, 10.918], [9.202, 10.196, 5.361], [6.381, 0.855, 11.293], [0.176, 9.542, 5.692], [3.49, 4.702, 12.829], [9.549, 5.746, 5.613], [3.748, 2.124, 11.086], [7.978, 5.926, 10.183], [5.148, 8.707, 5.721], [6.307, 1.23, 8.154], [0.181, 9.492, 7.306], [1.373, 3.38, 14.002], [2.244, 8.924, 11.871], [9.538, 7.96, 9.312], [3.954, 9.04, 9.713], [7.431, 4.904, 9.02], [5.132, 10.328, 5.977], [7.604, 3.813, 16.243], [1.743, 5.409, 5.777], [5.978, 4.854, 8.219], [1.253, 4.63, 10.443], [0.517, 6.892, 7.584], [3.571, 2.084, 9.463], [2.554, 8.525, 10.329], [0.481, 6.482, 6.01], [0.49, 7.967, 5.224], [2.345, 2.781, 5.292], [3.814, 0.568, 5.432], [6.78, 9.056, 9.589], [1.412, 9.012, 9.325], [1.146, 2.87, 12.459], [2.765, 4.144, 6.147], [6.256, 7.944, 6.652], [7.609, 3.392, 9.572], [2.911, 3.883, 14.114], [8.501, 5.274, 7.889], [5.106, 1.657, 11.841], [6.557, 0.323, 5.314], [7.849, 10.387, 6.245], [6.836, 8.554, 11.163], [4.696, 2.942, 17.857], [1.267, 0.123, 5.12], [1.026, 2.343, 9.58], [5.297, 0.058, 7.603], [2.272, 2.344, 8.463], [1.971, 1.234, 7.333], [5.749, 4.013, 6.828], [7.004, 6.656, 6.034], [9.101, 7.065, 10.585], [9.975, 2.751, 23.314], [7.145, 4.601, 20.018], [0.295, 4.558, 14.21], [3.26, 4.482, 18.53], [9.464, 6.764, 18.686], [3.577, 4.5, 23.741], [2.134, 7.998, 22.219], [4.725, 6.248, 23.307], [0.63, 2.701, 19.574], [5.818, 3.085, 14.522], [7.039, 7.829, 20.093], [9.973, 6.25, 23.323], [5.975, 6.249, 21.722], [6.017, 0.998, 23.688], [6.12, 2.427, 16.355], [0.265, 0.258, 12.863], [8.825, 8.001, 23.75], [7.006, 9.937, 18.54], [8.828, 1.007, 23.749], [2.105, 2.813, 18.093], [8.826, 4.499, 23.744], [4.724, 9.746, 23.313], [0.731, 9.923, 19.515], [0.724, 9.744, 21.738], [4.378, 7.547, 20.01], [8.43, 4.63, 18.085], [10.122, 10.667, 15.624], [0.768, 4.502, 23.687], [1.902, 4.456, 20.095], [7.762, 5.294, 14.06], [6.976, 3.954, 11.946], [3.252, 9.747, 21.925], [9.686, 5.065, 16.559], [4.817, 1.027, 19.635], [3.369, 1.115, 18.23], [8.504, 2.751, 21.925], [0.768, 1.0, 23.688], [7.39, 8.0, 22.216], [7.819, 1.541, 11.608], [3.577, 7.998, 23.74], [9.976, 9.75, 23.325], [0.603, 6.198, 19.557], [8.503, 9.752, 21.938], [3.249, 6.249, 21.924], [8.408, 0.862, 18.602], [0.731, 2.749, 21.732], [7.301, 2.666, 18.221], [3.534, 9.595, 18.686], [0.723, 6.253, 21.736], [3.256, 2.747, 21.931], [6.018, 4.505, 23.688], [5.917, 2.788, 19.7], [3.577, 0.996, 23.744], [5.402, 9.44, 19.669], [5.621, 9.574, 14.662], [7.295, 0.822, 16.296], [9.969, 1.059, 19.932], [7.391, 1.001, 22.221], [5.629, 8.052, 18.049], [8.502, 6.252, 21.935], [6.017, 7.995, 23.684], [7.933, 8.094, 18.09], [7.388, 4.502, 22.216], [3.591, 7.69, 17.89], [4.724, 2.748, 23.32], [1.27, 2.293, 15.229], [5.978, 2.755, 21.737], [7.884, 8.512, 16.16], [0.767, 8.001, 23.697], [5.978, 9.744, 21.731], [2.139, 4.498, 22.215], [2.14, 0.997, 22.217], [1.494, 10.784, 17.586], [7.124, 6.12, 18.022], [4.334, 0.808, 16.413], [9.058, 4.274, 14.988], [4.648, 4.532, 19.982], [2.829, 10.482, 14.218], [5.786, 6.251, 19.519], [1.984, 10.435, 12.703], [2.078, 6.164, 18.134], [7.315, 1.275, 20.215], [4.582, 5.852, 17.886], [8.154, 10.242, 13.842], [9.965, 2.183, 17.634], [0.542, 1.335, 16.517], [6.336, 4.399, 13.487], [9.527, 9.521, 18.511], [9.563, 0.727, 14.052], [7.239, 9.842, 15.283], [10.457, 6.616, 11.37], [3.424, 8.494, 16.11], [2.024, 1.028, 20.046], [9.111, 2.441, 14.282], [1.412, 8.058, 19.945], [4.049, 9.908, 15.328], [9.951, 4.31, 19.418]]}, "run_times": ["melt and quench of 2 cells with the learned potential PET-MAD, 64 runs (169 atoms): 2,138 to 6,758 s each on 4 vCPUs (AMD EPYC, Intel Xeon).", "r²SCAN relaxation, 127 runs (169 atoms): 109 to 902 s each on 16 vCPUs (AMD EPYC, Intel Xeon).", "HSE06 single point, 4 runs (169 atoms): 449 to 876 s each on 16 vCPUs (AMD EPYC, Intel Xeon)."]}